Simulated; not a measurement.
{"formula": "VRh", "space_group": "Cmmm", "property": "orbital make-up of the electronic states", "method": {"name": "r²SCAN, with Löwdin's projections of the states", "program": "our DFT code", "known_error": "In our tests on 61 crystals, our DFT code and VASP agreed within 0.05 eV on a centre and 1 point on a share nine times in ten, but another choice of orbitals often changes a share by 10 to 60% of itself, and typically moves a centre by 0.1 eV, or by 0.3 for an early metal's d and 0.7 for a metal's p."}, "notes": ["Our DFT code projects the states on free atoms' orbitals, made orthogonal by Löwdin's method, and our own script averages over energy, so counts and shares are approximate.", "A shell's centre is the mean energy of the middle 80% of its filled states, over all its element's atoms, and its marks are the means around their 10% and 90% points. Its count includes its share of the bonds, so a formally empty shell has one too.", "Energies are from the Fermi level, and states are counted down to −12 eV, or −17 for V 3d. A shell may have gaps between its marks, so its centre is a mean and needn't be a level. Weight in a distant band can pull a mark far out, and the centre too.", "Densities of states are of both spins, and are converged to about 5%, except beside narrow peaks and in dips. Those at the Fermi level are averaged over about 0.1 eV, so beside a steep edge they take in its tail.", "The rest of the states lies in shells that aren't named, such as most elements' outer s, or in no orbital, as between the atoms. Most metals' empty p shells aren't projected on, so their neighbours' counts and shares take in part of that weight.", "The remaining notes are on the crystal's structure and ground state.", "A crystal with this formula and space group has been made, but this one began from another, predicted structure, and needn't have the same arrangement of atoms."], "caution": "The crystal's structure or ground state is in some doubt; see the notes after the results.", "structure": {"cell": {"a": 6.927, "b": 11.267, "c": 2.781}, "sites": [["V", "2a", 0, 0, 0], ["V", "2b", 0.5, 0, 0], ["V", "4i", 0, 0.2213, 0], ["Rh", "8q", 0.2225, 0.3712, 0.5]], "relaxed_in": "r²SCAN", "starting_structure": "a guess, made by putting other elements into another crystal's structure, and relaxing or resizing it with learned potentials"}, "values": {"filled_shells": {"V 3d": {"electrons_per_atom": 3.8, "centre_eV": -2.28, "lower_mark_eV": -4.9, "upper_mark_eV": -0.5}, "Rh 4d": {"electrons_per_atom": 8.2, "centre_eV": -3.53, "lower_mark_eV": -5.2, "upper_mark_eV": -1.6}}, "states_at_the_fermi_level_per_eV_per_atom": 0.5, "mean_states_per_eV_per_atom_in_ranges_from_the_fermi_level": {"−1.5 to 0 eV": 0.88, "−0.3 to 0 eV": 0.51, "0 to 0.3 eV": 0.78, "0 to 1.5 eV": 1.39}, "shares_at_the_fermi_level_percent": {"V 3d": 68, "Rh 4d": 24, "the rest": 8}, "states_at_the_fermi_level_per_eV_per_atom_of_its_element": {"V 3d": 0.68, "Rh 4d": 0.24}}, "ground_state": {"method": "r²SCAN", "program": "our DFT code", "energy_above_hull_meV_per_atom": 19, "magnetic_order": "antiferromagnetic"}, "notes_on_the_results": {"notes": ["Within 1.5 eV of the Fermi level the density of states, per eV and atom and averaged over about 0.1 eV, is highest (1.68) at +0.55 eV. Within 1.5 eV of the Fermi level it is lowest (0.48) at −0.10 eV.", "The remaining notes are on the crystal's structure and ground state.", "The crystal lies 19 meV per atom above another structure of this formula, one from the Materials Project in space group Cmmm too but with its atoms arranged differently.", "DFT often gives a metal weak moments that the real one lacks, so this one's may not be real."]}, "run_times": {"this_property": ["Our DFT code, r²SCAN single point with density of states (16 atoms, 260 k-points, 1,440-point k-mesh for the density of states, spin-polarised): 2.6 min on 16 vCPUs (Intel Xeon)."]}}